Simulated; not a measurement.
{"reaction": "PdCp(allyl) + NH3 → PdCp(NH2) + propene", "what": "Exchange of allyl in (allyl)(cyclopentadienyl)palladium with NH3, in the gas", "ligands": {"Cp": "cyclopentadienyl", "allyl": "allyl", "NH2": "amido"}, "about": "Each species is calculated as one uncharged molecule in vacuum, in its lowest form found, whatever its form in a real solid, liquid or vapour. Molecules are chosen to fill series, and some have never been made.", "series": ["Exchange of allyl in PdCp(allyl) with a co-reactant, in the gas"], "method": {"program": "The DFT code, in Gaussian basis sets, with all electrons and scalar relativity (X2C).", "structures": "Shapes, conformers and spins were searched with the learned potential OrbMol-v2. The lowest few of each spin were then relaxed in PBE0-D3(BJ), which also gave the harmonic vibrations. That used x2c-TZVPPall on C and H, and the energies' basis on other atoms.", "energies": "Single points on those structures, each with a search for lower electronic states, in x2c-TZVPPall (quadruple zeta from K on) with added diffuse functions, and with no counterpoise correction. Open shells are unrestricted, and so is a singlet where that lowers it. Each species has the spin that is lowest in ωB97M-V, which is the main method. ωB97M(2) is a double hybrid. Its second-order term can fail badly for a partly filled d shell, above all in the first row.", "CCSD(T)": "On restricted Hartree–Fock orbitals, in x2c-TZVPPall, plus MP2's change on going to x2c-QZVPPall with added diffuse functions. Hf to Hg instead have cc-pwCVTZ-PP and cc-pwCVQZ-PP, with core potentials. The valence is correlated, with any shells just under it, and the rest is frozen. It isn't extrapolated to a complete basis.", "thermal_terms": "An ideal gas at 1 bar, of rigid rotors with PBE0-D3(BJ)'s unscaled harmonic vibrations. The entropy of modes under about 100 cm⁻¹ is damped by Grimme's formula. Only one conformer counts, so entropies and free energies of floppy molecules are rough. All the methods share these terms, and the spin–orbit shift.", "charges_and_bond_orders": "Intrinsic charges and spin populations come from the DFT code's own form of intrinsic atomic orbitals, and bond orders are Wiberg–Mayer indices in similar orbitals.", "spin_orbit_coupling": "Its shift is that of self-consistent two-component PBE0, in a triple-zeta basis with spin–orbit core potentials on heavy atoms. A light degenerate radical has its first-order lowering instead, and a free F, Cl or Br atom has its hydride's shift plus that lowering (an atom's from the DFT code's built-in PBE atom)."}, "check_against_measurements": "This reaction counts as unchecked, as the check had too few cases like it. On 30 measured exchange enthalpies (nearly all the mean, per ligand, of replacing all of a centre's halides, methyls or hydrides with HF or water), ωB97M-V is off by a mean of 5 kJ/mol (11%), and passes the marks that were set beforehand.", "check_of_the_search": "Of 139 random reactions that were searched again, with 2.5 times the effort and other random starts, 0 of 263 species and 2 of 32 saddles came out over 4 kJ/mol lower. The largest fall in a barrier was 41 kJ/mol (13%). The reaction enthalpies moved by a mean of 0.1 kJ/mol (0.04%). That leaves out 1 whose repeat hadn't ended.", "doubts": ["Some of these results are doubtful; see the notes after them."], "products_less_reactants": {"enthalpy_at_298_K_kJ_per_mol": {"ωB97M-V": 152.8, "PBE0-D3(BJ)": 153.6, "r²SCAN-D4": 150.7, "ωB97M(2)": 165.5, "CCSD(T)": 157.3}, "agreement": "The 5 values agree on its sign. They span 15 kJ/mol, or 10% of ωB97M-V's.", "its_parts_kJ_per_mol": {"ωB97M-V electronic energy": 155.2, "spin–orbit shift": -0.7, "PBE0-D3(BJ) zero-point energy": -0.6, "heating to 298 K": -1.0}, "PBE0-D3(BJ)_entropy_at_298_K_J_per_mol_K": 47, "ωB97M-V_Gibbs_energy_at_1_bar_kJ_per_mol": {"298 K": 139, "500 K": 129, "700 K": 119}, "D3(BJ)_dispersion's_part_of_PBE0's_value_kJ_per_mol": 6.7}, "barrier": {"path": "One step, in the reactant's spin, in which one molecule of the co-reactant binds to the centre, and passes a hydrogen to the leaving ligand's donor atom. No other mechanism was searched, and one may be faster. Any complex of the two reactants isn't calculated here. Where a Lewis acid meets a base such as NH3 or H2O, the barrier from their complex can be higher by 100 kJ/mol or more.", "search": "It's the lowest found in 24 tries with the learned potential OrbMol-v2, refined in PBE0-D3(BJ). Only the potential's own saddle, which lies close by, was followed downhill to both sides.", "check_against_measurements": "This kind of step is unchecked, as the check had no such case. A check on 9 measured activation energies (of β-hydride elimination from alkyls of B, Al and Ga, and of the decay of SiH4, Si2H6 and GeH4) missed its marks, as only 5 gave a saddle in PBE0. With ωB97M-V added for such saddles, 9 of the same cases give one, and ωB97M-V is off by a mean of 10 kJ/mol (6.3%), and most on Si2H6, whose saddle lies under its products. Its changes between like molecules are 83% off, and too few are clear for a verdict.", "notes": ["In enthalpy the saddle lies below the separate products, so parting those takes more than this barrier."], "from_the_separate_reactants_to_the_saddle_without_tunnelling": {"enthalpy_at_298_K_kJ_per_mol": {"ωB97M-V": 105.7, "PBE0-D3(BJ)": 87.4, "r²SCAN-D4": 76.8, "ωB97M(2)": 109.0, "CCSD(T)": 109.5}, "agreement": "The 5 values agree on its sign. They span 33 kJ/mol, or 31% of ωB97M-V's.", "its_parts_kJ_per_mol": {"ωB97M-V electronic energy": 115.2, "spin–orbit shift": -0.3, "PBE0-D3(BJ) zero-point energy": -4.8, "heating to 298 K": -4.4}, "PBE0-D3(BJ)_entropy_at_298_K_J_per_mol_K": -150, "ωB97M-V_Gibbs_energy_at_1_bar_kJ_per_mol": {"298 K": 150, "500 K": 181, "700 K": 212}, "D3(BJ)_dispersion's_part_of_PBE0's_value_kJ_per_mol": -11.7}, "saddle_in_PBE0-D3(BJ)": {"imaginary_wavenumber_cm⁻¹": 1194, "breaking": [{"bond": "N–H", "length_Å": 1.41, "order": 0.37}, {"bond": "Pd–C", "length_Å": 3.319, "order": 0.06}], "forming": [{"bond": "C–H", "length_Å": 1.296, "order": 0.51}, {"bond": "Pd–N", "length_Å": 2.03, "order": 0.55}], "moving_hydrogen's_intrinsic_charge_e": 0.25, "centre's_intrinsic_charge_e": 0.72, "atoms_Å": "Pd 0.000 0.000 0.000; C -2.170 -0.539 -0.503; C -1.603 -1.552 0.310; C -0.636 -2.285 -0.466; C -0.488 -1.627 -1.674; C -1.400 -0.500 -1.683; H -2.968 0.133 -0.232; H -1.946 -1.829 1.295; H -0.077 -3.144 -0.127; H 0.194 -1.884 -2.470; H -1.544 0.175 -2.512; C 2.770 1.114 1.451; C 1.802 0.133 1.800; C 0.459 0.407 2.065; H 2.660 2.077 1.948; H 3.799 0.775 1.392; H 2.098 -0.913 1.789; H 0.177 1.434 2.278; H -0.132 -0.342 2.580; N 1.280 1.405 -0.714; H 2.277 1.387 0.283; H 1.648 1.139 -1.623; H 0.834 2.307 -0.855"}}, "rates": {"method": "Transition-state theory for this one path, with no tunnelling or recrossing, for a free precursor molecule in 100 Pa of the co-reactant. It's capped where the step or its reverse would outrun the collisions of hard spheres 5 Å across. Where the two bind by over about 90 kJ/mol, most of the precursor can be held as their complex, and reacts more slowly than this. It's the forward rate alone, in the high-pressure limit, so a small molecule at a reactor's pressure can be far slower, and a surface far faster. The rates aren't checked against measurements, and an error of 10 kJ/mol changes one 8-fold at 300 °C. The methods share their entropies, whose error can be tenfold too, and isn't in the spread.", "200 °C": {"log10_of_the_rate_per_s": {"ωB97M-V": -9.6, "PBE0-D3(BJ)": -7.7, "r²SCAN-D4": -7.3, "ωB97M(2)": -9.9, "CCSD(T)": -10.0}, "spread_across_methods_in_powers_of_ten": 2.6, "in_ωB97M-V": {"set_by": "the saddle", "ΔH_kJ_per_mol": 106, "log10_of_the_prefactor_of_exp(−ΔH/RT)_per_s": 2.2}}, "300 °C": {"log10_of_the_rate_per_s": {"ωB97M-V": -7.5, "PBE0-D3(BJ)": -5.8, "r²SCAN-D4": -4.8, "ωB97M(2)": -7.8, "CCSD(T)": -7.8}, "spread_across_methods_in_powers_of_ten": 3.0, "in_ωB97M-V": {"set_by": "the saddle", "ΔH_kJ_per_mol": 107, "log10_of_the_prefactor_of_exp(−ΔH/RT)_per_s": 2.3}}, "400 °C": {"log10_of_the_rate_per_s": {"ωB97M-V": -6.0, "PBE0-D3(BJ)": -4.6, "r²SCAN-D4": -3.7, "ωB97M(2)": -6.2, "CCSD(T)": -6.3}, "spread_across_methods_in_powers_of_ten": 2.5, "in_ωB97M-V": {"set_by": "the saddle", "ΔH_kJ_per_mol": 108, "log10_of_the_prefactor_of_exp(−ΔH/RT)_per_s": 2.4}}}, "species": [{"species": "PdCp(allyl)", "name": "(allyl)(cyclopentadienyl)palladium", "formula": "C8H10Pd", "spin": "singlet", "spins_tried": ["singlet", "triplet"], "starts_relaxed": {"by the learned potential": 38, "by DFT, until clearly higher": 3}, "in_PBE0-D3(BJ)": {"bonds_to_the_centre": [{"ligand": "Cp", "count": 1, "binds": "by 5 of its 5 possible donor atoms", "distances_Å": {"Pd–C": [2.273, 2.274, 2.287, 2.411, 2.414]}, "sum_of_those_bonds'_orders": 0.74, "ligand's_intrinsic_charge_e": -0.51}, {"ligand": "allyl", "count": 1, "binds": "by 3 of its 3 possible donor atoms", "distances_Å": {"Pd–C": [2.066, 2.117, 2.117]}, "sum_of_those_bonds'_orders": 1.34, "ligand's_intrinsic_charge_e": -0.2}], "angles_degrees": {"Cp–Pd–allyl": [175]}, "centre's_charge_e": {"intrinsic": 0.72, "Bader": 0.37}, "dipole_moment_D": 1.22, "highest_filled_level_eV": -5.47, "orbital_gap_eV": 4.35, "zero_point_energy_kJ_per_mol": 405.0, "entropy_at_298_K_J_per_mol_K": 392, "strongest_harmonic_infrared_bands_[cm⁻¹,km/mol]": [[283, 16], [567, 17], [784, 95], [1040, 33], [1399, 22]], "atoms_Å": "Pd 0.000 0.000 0.000; C -2.077 -0.311 -0.872; C -1.760 -1.613 -0.356; C -0.640 -2.080 -1.038; C -0.251 -1.075 -1.988; C -1.200 -0.026 -1.947; H -2.914 0.297 -0.563; H -2.281 -2.114 0.445; H -0.127 -3.014 -0.868; H 0.566 -1.159 -2.688; H -1.220 0.848 -2.577; C 1.998 0.525 0.461; C 1.187 0.497 1.616; C 0.067 1.357 1.624; H 2.177 1.463 -0.053; H 2.764 -0.231 0.332; H 1.295 -0.287 2.357; H 0.136 2.342 1.174; H -0.678 1.251 2.403"}}, {"species": "NH3", "name": "ammonia", "formula": "H3N", "smiles": "N", "spin": "singlet"}, {"species": "PdCp(NH2)", "name": "amido(cyclopentadienyl)palladium", "formula": "C5H7NPd", "spin": "singlet", "spins_tried": ["singlet", "triplet"], "electronic_energies_of_other_low_spins_over_this_one_kJ_per_mol": {"triplet": {"ωB97M-V": 13.5, "PBE0-D3(BJ)": 7.9, "r²SCAN-D4": 8.6, "ωB97M(2)": 25.1}}, "starts_relaxed": {"by the learned potential": 66, "by DFT, until clearly higher": 3}, "in_PBE0-D3(BJ)": {"bonds_to_the_centre": [{"ligand": "Cp", "count": 1, "binds": "by 4 of its 5 possible donor atoms", "distances_Å": {"Pd–C": [2.12, 2.185, 2.318, 2.524, 2.617]}, "sum_of_those_bonds'_orders": 1.09, "ligand's_intrinsic_charge_e": -0.3}, {"ligand": "NH2", "count": 1, "distances_Å": {"Pd–N": 1.91}, "bond_order": 0.84, "relaxed_force_constant_N_per_m": 299, "ligand's_intrinsic_charge_e": -0.31}], "angles_degrees": {"Cp–Pd–N": [147]}, "centre's_charge_e": {"intrinsic": 0.62, "Bader": 0.46}, "dipole_moment_D": 1.16, "highest_filled_level_eV": -5.62, "orbital_gap_eV": 3.14, "zero_point_energy_kJ_per_mol": 285.7, "entropy_at_298_K_J_per_mol_K": 366, "strongest_harmonic_infrared_bands_[cm⁻¹,km/mol]": [[605, 93], [706, 47], [786, 33], [837, 28], [1408, 26]], "atoms_Å": "Pd 0.000 0.000 0.000; C -0.389 1.455 -1.582; C 0.990 1.579 -1.378; C 1.659 0.434 -1.977; C 0.706 -0.454 -2.381; C -0.599 0.113 -2.031; H -1.149 2.186 -1.357; H 1.491 2.451 -0.984; H 2.729 0.289 -2.010; H 0.863 -1.432 -2.809; H -1.552 -0.314 -2.309; N -0.735 -1.324 1.163; H -0.643 -2.307 0.935; H -1.673 -1.194 1.523"}}, {"species": "propene", "name": "propene", "formula": "C3H6", "smiles": "C=CC", "spin": "singlet"}], "notes_on_the_results": {"doubts": ["In ωB97M-V the triplet of PdCp(NH2) is only 14 kJ/mol higher, which is too little to be sure of its spin."]}, "run_times": ["search over shapes, conformers and spins, with the learned potential OrbMol-v2, 4 runs (4 to 19 atoms): 11 to 149 s each on 4 vCPUs (AMD EPYC).", "PBE0-D3(BJ) relaxations and vibrations, in the DFT code, 2 runs (14 to 19 atoms): 261 to 530 s each on 8 vCPUs (AMD EPYC).", "single points in four functionals, with PBE0's charges and bond orders, in the DFT code, 4 runs (14 to 23 atoms): 152 to 587 s each on 8 vCPUs (AMD EPYC).", "PBE0-D3(BJ) relaxations and vibrations, in the DFT code, 2 runs (4 to 9 atoms): 7 to 12 s each on 4 vCPUs (AMD EPYC).", "single points in four functionals, with PBE0's charges and bond orders, in the DFT code, 2 runs (4 to 9 atoms): 15 to 27 s each on 4 vCPUs (AMD EPYC).", "PBE0 single points without and with spin–orbit coupling, in the DFT code, 2 runs (19 to 23 atoms): 12 to 39 s each on 8 vCPUs (AMD EPYC).", "CCSD(T) in a triple-zeta basis, and MP2 in a quadruple-zeta one, in the DFT code (19 atoms): 344 s on 32 vCPUs (AMD EPYC).", "PBE0 single points without and with spin–orbit coupling, in the DFT code, 3 runs (4 to 14 atoms): 3 to 43 s each on 4 vCPUs (AMD EPYC).", "CCSD(T) in a triple-zeta basis, and MP2 in a quadruple-zeta one, in the DFT code (4 atoms): 3 s on 4 vCPUs (AMD EPYC).", "CCSD(T) in a triple-zeta basis, and MP2 in a quadruple-zeta one, in the DFT code (14 atoms): 254 s on 16 vCPUs (AMD EPYC).", "CCSD(T) in a triple-zeta basis, and MP2 in a quadruple-zeta one, in the DFT code (9 atoms): 7 s on 8 vCPUs (AMD EPYC).", "search for the saddle point, with the learned potential OrbMol-v2 (23 atoms): 451 s on 4 vCPUs (AMD EPYC).", "PBE0-D3(BJ) saddle search and vibrations, in the DFT code (23 atoms): 311 s on 8 vCPUs (AMD EPYC).", "CCSD(T) in a triple-zeta basis, and MP2 in a quadruple-zeta one, in the DFT code (23 atoms): 35 s on one H100."]}